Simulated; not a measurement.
{"formula": "YCoZn2", "space_group": "Cmcm", "property": "magnetocrystalline anisotropy and orbital moments", "method": {"name": "r²SCAN with spin–orbit coupling, in the projected form, by second variation, summed by tetrahedra", "program": "dft", "known_error": "On 20 ferromagnetic metals in our tests, given their measured structures and orders, it had the measured easy direction for 16 and the anisotropy constant within a factor of two for 10, but another order can reverse its sign. r²SCAN has no unique form for spins that can tilt. On 60 random magnets with small cells, in the DFT code but with smearing, older PAW data and coarser k-meshes, the spin–orbit part in its multicollinear form, which we trust less, differed from the projected form's by a median of 21%, and had the other sign for 6. In the projected form, second variation came within 10% of self-consistent runs for 56 of the 58 of those that had both."}, "notes": ["The anisotropy is for 0 K, and includes the dipolar energy. We haven't tested the orbital moments against measurements.", "The remaining notes are on the crystal's structure and ground state.", "r²SCAN puts the magnetic metals Cr, Fe and Co too low in energy beside many of their compounds, so one that has been made can seem unstable, most of all where that element is among its competing phases.", "r²SCAN can give a metal moments that are too large, or that the real one lacks, and can choose the wrong order."], "caution": "Some of these results are doubtful; see the notes after them.", "values": {"anisotropy_constant_MJ_per_m3": 0.0048, "anisotropy_energy_meV_per_magnetic_atom": 0.0021, "easy_axis": "b", "hard_axis": "c", "direction_is_clear_of_the_k_point_error": false, "orbital_moments_μB": {"spins along b": {"Co": 0.076}, "spins along a": {"Co": 0.067}}}, "structure": {"cell": {"a": 3.803, "b": 9.677, "c": 7.44}, "sites": [["Y", "4c", 0, 0.0608, 0.25], ["Co", "4c", 0, 0.7805, 0.25], ["Zn", "8f", 0, 0.3447, 0.0517]], "relaxed_in": "r²SCAN", "starting_structure": "a calculated one from the Alexandria database"}, "ground_state": {"method": "r²SCAN", "program": "dft", "energy_above_hull_meV_per_atom": 118, "magnetic_order": "antiferromagnetic"}, "notes_on_the_results": {"notes": ["In the calculated order, spins are parallel out to 3.80 Å, and opposed in all of the Co–Co pairs at 4.22 Å and in all at 5.20 Å. The real crystal's pattern can be another.", "Spin–orbit coupling is added to the collinear state by second variation. In r²SCAN the spin moments within atomic spheres are Co ±1.35 μB.", "The easiest direction comes out as b. Spins along a cost 0.0021 meV per magnetic atom more, and along c, the hardest, 0.0364. The barrier between the first two is K = 0.0048 MJ/m³, to within about 0.0107 from the k-points and how they are summed. K is too near its error, so which direction is easier isn't settled.", "In meV per magnetic atom, the energy along a less that along b is made of −0.0006 from spin–orbit coupling in second variation with smearing, +0.0063 from removing the smearing and −0.0037 from the dipolar fields between the atoms (without a sample's shape). Half the change in each element's spin–orbit energy is Y +0.0021, Co −0.0383, Zn +0.0356. That splits what two elements cause together equally between them, and would add up to the first part if second order were exact. The shares leave out what removing the smearing adds, so they are at best a rough guide to which element causes the anisotropy.", "Orbital moments are means over a site's atoms, projected on orthogonalised (Löwdin) atomic orbitals, in second variation, and positive where parallel to the atom's spin.", "The elements' parts nearly cancel, so second variation may be far off a self-consistent result.", "The dipolar part is summed over the spin density of the run without spin–orbit coupling. It leaves out each atom's field on itself, taking an atom to be all the points that lie nearest to it. With touching spheres as the atoms, it would be −0.0047 meV per magnetic atom, in place of −0.0037.", "In its projected form, r²SCAN sees the spin density only along the direction that is being tested, so a tilt of the spins away from that direction has no exchange field.", "The finest k-mesh has 1,296 points. The directions' energies are summed on it by tetrahedra, which have no smearing but converge more slowly with the k-mesh. The density, the spin and orbital moments and the elements' shares have a Gaussian smearing of 0.1 eV. The PAW data and the cutoff, of 561 eV, are the defaults of the DFT code."]}, "run_times": {"this_property": ["r²SCAN single point (16 atoms, 162 k-points, spin-polarised): 19 s on 8 vCPUs (Intel Xeon).", "NumPy and SciPy, dipolar sum over the spin density: 4 s on 8 vCPUs (Intel Xeon).", "r²SCAN single point with force-theorem magnetic anisotropy, continued from the converged state (16 atoms, 162 k-points, 1,296-point k-mesh for the non-self-consistent bands, spin-polarised): 3.7 min on 8 vCPUs (Intel Xeon).", "Together these used 33 vCPU-minutes."]}}